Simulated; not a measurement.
{"formula": "Sr2AgF6", "space_group": "Cmce", "property": "band gap and magnetic moments under pressure", "method": {"name": "r²SCAN, from cells of slightly less and more volume with the shape and atoms relaxed, at 0 K", "program": "dft", "known_error": "In our tests of r²SCAN on nine mostly stiff crystals without moments, the gap's dE/d ln V was on average 1.0 eV from the measured one and its dE/dP 7 meV per GPa, though a soft crystal's error per GPa can be many times that, and those tests say nothing of a magnet's slopes."}, "notes": ["The remaining notes are on the crystal's structure and ground state.", "r²SCAN can choose the wrong magnetic order, or give one to a crystal that really has none."], "caution": "Some of these results are doubtful; see the notes after them.", "values": {"gap_slope_with_pressure_meV_per_GPa": 5.7, "gap_slope_with_log_volume_eV": -0.38, "least_direct_gap_slope_with_log_volume_eV": 0.71, "log_moment_slope_with_log_volume": 0.08, "hydrostatic_bulk_modulus_GPa": 67.4}, "structure": {"cell": {"a": 16.994, "b": 5.766, "c": 5.763}, "sites": [["Ag", "4a", 0, 0, 0], ["Sr", "8d", 0.3349, 0, 0], ["F", "8e", 0.25, 0.2439, 0.25], ["F", "16g", 0.0849, 0.1859, 0.8136]], "relaxed_in": "r²SCAN", "starting_structure": "a guess, made by putting other elements into another crystal's structure, and relaxing or resizing it with learned potentials"}, "ground_state": {"method": "r²SCAN", "program": "dft", "energy_above_hull_meV_per_atom": 3, "band_gap_eV": 1.39, "magnetic_order": "ferromagnetic", "kind_of_order_is_decided_in_this_method": false}, "notes_on_the_results": {"notes": ["With 2% less and more volume (steps of 0.02 in ln V), and the shape and atoms relaxed, in the same magnetic order, the pressure changes by +1.41 and −1.29 GPa, which is a bulk modulus of 67.4 GPa. Each 1% of volume changes a by 0.26%, b by 0.37% and c by 0.37%.", "The r²SCAN gap changes by +7 meV when squeezed and by −8 meV when stretched, so dE/d ln V is −0.38 eV and dE/dP is 5.7 meV per GPa.", "The least direct gap changes by −17 meV when squeezed and by +12 meV when stretched, so its dE/d ln V is 0.71 eV and its dE/dP is −10.5 meV per GPa.", "The integral of the spin density's size, which is 0.12 μB per atom, changes by −0.16% when squeezed and by +0.16% when stretched, so d ln m/d ln V is 0.08. The net moment doesn't change.", "A slope of under 1 eV in the volume is within the method's error, so even its sign is unsure.", "The remaining notes are on the crystal's structure and ground state.", "The magnetic order is undecided, since the lowest states are too close to rank with confidence.", "Without a U, the gap in r²SCAN of a compound with moments on an open d shell can be several times too narrow."]}, "run_times": {"this_property": ["r²SCAN relaxation in a fixed cell, 6 runs (18 atoms, 160 k-points, spin-polarised): from 16 s (1 step) to 1.7 min (3 steps) on 16 vCPUs (Intel Xeon), summing to 4.2 min.", "r²SCAN single point with band energies, 3 runs (18 atoms, 160 k-points, bands at 54 k-points, spin-polarised): 20 to 28 s each on 16 vCPUs (Intel Xeon), summing to 69 s.", "Together these used 85 vCPU-minutes."]}}